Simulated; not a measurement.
{"material": "A free film of α-PbO₂-type (Pbcn) SnO2 with (100) faces, 3 layers of cations thick, at its crystal's own lattice, bare", "series": ["A free film of α-PbO₂-type (Pbcn) SnO2 with (100) faces, at its crystal's own lattice, bare. What changes is the thickness."], "method": "Plane-wave PAW DFT in VASP 6.6.1, with static nuclei and a 600 eV cutoff, on a neutral periodic film of Sn6O12 with 14 Å of vacuum and a dipole correction. It was cut from the crystal's r²SCAN+rVV10 structure (indexed on a cell of 4.724, 5.730 and 5.230 Å at 90.0°, 90.0° and 90.0°), with a face of 5.230 × 5.730 Å at 90.0°. Energies are on a 2×3 k-mesh that is shifted off Γ. Levels are on a 4×4 one with Γ, which can miss a band's edge, and so are HSE06's energies, as differences from r²SCAN+rVV10's. One-shot HSE06 is HSE06's energy and levels on r²SCAN+rVV10's orbitals, without self-consistency. There is no vibrational energy, substrate or electrode. The learned potential PET-MAD, with an electrostatic term of ours, relaxed 188 arrangements of a face on 1 cut between the layers of cations, with the inside held, and then 10 whole films. With its steps, r²SCAN+rVV10 relaxed 1 structure. No larger cell was searched, and no other phase unless the film fell into it. Every atom was free, with no symmetry. The other functionals' values are single points on that structure and on its crystal's. By our own marks, a film keeps its phase if at most a twentieth of its middle layers' bonds break, as few are new, and as vectors they lie within 0.35 Å of the crystal's on average. A bond that moves by over 1.2 Å counts as broken.", "known_errors": ["r²SCAN+rVV10's bare surface energies, as means over Wulff shapes, against 17 measured on oxides, nearly all by calorimetry on powders: 28% off on average (our mark is 25%), and 7 are too large in size; the changes between them are 79% off (mark 50%), and 37 of 49 go the right way. This missed our marks. The measurements disagree too: monoclinic ZrO2 has 3.45 J/m² by its heat of solution (Radha et al., 2009), and 1.93 by that of adsorbing water (Drazin and Castro, 2015).", "r²SCAN+rVV10's shifts of the outer atoms, against 18 from diffraction on TiO2, Al2O3, MgO and ZnO: 64% off on average (our mark is 40%), and 12 are too large in size; 16 of 18 have the right sign. This missed our marks.", "The crystals' ionisation energies in HSE06, one-shot or self-consistent, against 9 from photoemission on oxides and GaN: 7% off on average (our mark is 10%), and 3 are too large in size; the changes between them are 71% off (mark 50%), and 24 of 27 go the right way. This missed our marks.", "A search with twice the effort, from another seed, found a lower form, by over 0.02 J/m², in 0 of 40 bare films that keep their phase. The largest gain was 0.00 J/m², or 0% of their mean surface energy.", "The records give the forms so found, but a film with no such start may have missed as much.", "In PBEsol, Quantum ESPRESSO's energies for each area differ from VASP's by 1.1% on average, in 82 of our bare films.", "On average over the 16 of our bare SnO2 films that had both, one-shot HSE06 differs from self-consistent HSE06 by 1.1% in the energy for each area, +0.05 eV (+0.6%) in the ionisation energy and +0.01 eV (+0.5%) in the gap."], "thickness_at_the_crystal's_density_nm": 0.71, "r²SCAN+rVV10_phase": "Of the 24 bonds that its middle has as cut, it has broken 0, and it has made 0 new. As vectors they lie 0.17 Å from the crystal's. The coordination there is 6.0. So it keeps its phase.", "energies": {"about": "The film's energy over that of its crystal, for the area of its two faces, so it's their mean.", "surface_energy_J_per_m2": {"r²SCAN+rVV10": 2.118, "r²SCAN": 1.896, "PBEsol": 1.698, "LDA": 1.919, "one-shot HSE06": 1.775, "HSE06": 1.759, "spread_as_percent_of_the_main_value": 20}, "the_compound's_usual_phase": "rutile (P4₂/mnm)", "the_film's_energy_over_that_phase's_crystal_meV_per_cation": {"r²SCAN+rVV10": 1361.9, "r²SCAN": 1232.7, "PBEsol": 1100.7, "LDA": 1233.1, "one-shot HSE06": 1166.3, "HSE06": 1156.1}, "its_own_crystal's_part_of_that_meV_per_cation": {"r²SCAN+rVV10": 41.3, "r²SCAN": 50.4, "PBEsol": 42.4, "LDA": 36.8, "one-shot HSE06": 59.5, "HSE06": 59.1}}, "r²SCAN+rVV10_stress": {"about": "The film's stress beyond its crystal's, as the mean of its two faces. It's positive where a face would shrink, and x is along the cell's first axis.", "surface_stress_N_per_m": {"xx": -2.67, "yy": -1.2, "xy": 0.0}}, "levels_eV": {"the_top's_vacuum_over_the_bottom's": {"r²SCAN+rVV10": 0.0, "r²SCAN": 0.0, "PBEsol": 0.0, "LDA": 0.0, "HSE06": 0.0}, "about_the_edges": "Against the vacuum beside each face. The film's own edges are its last filled and first empty levels, wherever in the film they lie. The crystal's edges are those of the bulk, placed by the mean potential at the middle layers' cations, so they leave out surface states and confinement.", "the_film's_own_edges": {"r²SCAN+rVV10": {"top": {"ionisation_energy": 8.3, "electron_affinity": 6.43}, "bottom": {"ionisation_energy": 8.3, "electron_affinity": 6.43}, "gap": 1.87}, "one-shot HSE06": {"top": {"ionisation_energy": 9.13, "electron_affinity": 6.23}, "bottom": {"ionisation_energy": 9.13, "electron_affinity": 6.23}, "gap": 2.9}, "HSE06": {"top": {"ionisation_energy": 9.09, "electron_affinity": 6.22}, "bottom": {"ionisation_energy": 9.09, "electron_affinity": 6.21}, "gap": 2.87}}, "the_crystal's_edges": {"r²SCAN+rVV10": {"top": {"ionisation_energy": 8.95, "electron_affinity": 6.85}, "bottom": {"ionisation_energy": 8.95, "electron_affinity": 6.84}, "gap": 2.1}, "one-shot HSE06": {"top": {"ionisation_energy": 9.8, "electron_affinity": 6.63}, "bottom": {"ionisation_energy": 9.8, "electron_affinity": 6.63}, "gap": 3.17}, "HSE06": {"top": {"ionisation_energy": 9.8, "electron_affinity": 6.63}, "bottom": {"ionisation_energy": 9.8, "electron_affinity": 6.63}, "gap": 3.17}}}, "r²SCAN+rVV10_structure": {"about": "Coordinations are Hoppe's effective ones, with their weighted bond lengths. An anion's charge is Bader's, with its hydrogens'. A face's anions are those down to 1.2 Å under its outer layer of cations.", "space_group_within_0.05_A": "P2/c", "its_cut_leaves_two_like_faces": true, "the_crystal": {"coordination": 6.0, "bond_A": 2.063, "bader_charge_e": 2.59, "anions": ["8 O on 3 cations at 2.07 Å, -1.30 e"]}, "layers_of_cations_from_the_top": {"coordination": [4.9, 6.0, 4.9], "bond_A": [2.022, 2.057, 2.022], "bader_charge_e": [2.45, 2.58, 2.45]}, "spacings_between_them_A": [2.328, 2.328], "their_changes_from_the_crystal's_percent": [-1.4, -1.4], "each_face's_anions_and_any_foreign_ones_inside": {"top": ["2 O on 2 cations at 1.98 Å, -1.15 e", "4 O on 3 cations at 2.06 Å, -1.29 e"], "bottom": ["2 O on 2 cations at 1.98 Å, -1.15 e", "4 O on 3 cations at 2.06 Å, -1.29 e"]}, "cell_A": [[5.23, 0.0, 0.0], [0.0, 5.73, 0.0], [0.0, 0.0, 20.8]], "fractional_positions": {"O": "0.9103 0.8971 0.6646; 0.4103 0.1011 0.6646; 0.5485 0.8750 0.5570; 0.0485 0.1231 0.5570; 0.0652 0.6073 0.5556; 0.5652 0.3907 0.5556; 0.4101 0.6073 0.4444; 0.9101 0.3908 0.4444; 0.9267 0.8750 0.4430; 0.4267 0.1231 0.4430; 0.5649 0.8970 0.3354; 0.0649 0.1011 0.3354", "Sn": "0.2186 0.8683 0.6119; 0.7186 0.1298 0.6119; 0.2376 0.3494 0.5000; 0.7376 0.6487 0.5000; 0.2566 0.8683 0.3881; 0.7566 0.1298 0.3881"}}, "run_times": ["a crystal's r²SCAN+rVV10 relaxation in VASP, with steps from PET-MAD, 2 runs (6 to 12 atoms): 398 to 861 s each on 16 vCPUs (AMD EPYC).", "a search of the faces with the learned potential PET-MAD, 2 runs (18 atoms): 86 to 123 s each on 16 vCPUs (AMD EPYC).", "a film's r²SCAN+rVV10 relaxation in VASP, with steps from PET-MAD (18 atoms): 682 s on 16 vCPUs (AMD EPYC).", "a film's single points in VASP, in r²SCAN+rVV10, r²SCAN, PBEsol and the LDA, with Bader's charges by critic2 (18 atoms): 573 s on 16 vCPUs (Intel Xeon).", "a film's one-shot HSE06 single point in VASP, after one in r²SCAN+rVV10 (18 atoms): 538 s on 16 vCPUs (AMD EPYC).", "a film's HSE06 single point in VASP, after one in r²SCAN+rVV10 (18 atoms): 2,958 s on 32 vCPUs (AMD EPYC).", "a crystal's single points in VASP, in r²SCAN+rVV10, r²SCAN, PBEsol and the LDA, with Bader's charges by critic2, 3 runs (6 to 12 atoms): 265 to 864 s each on 16 vCPUs (Intel Xeon).", "a crystal's one-shot HSE06 single point in VASP, after one in r²SCAN+rVV10, 3 runs (6 to 12 atoms): 343 to 793 s each on 16 vCPUs (AMD EPYC).", "a crystal's HSE06 single point in VASP, after one in r²SCAN+rVV10, 2 runs (12 atoms): 7,518 to 13,266 s each on 60 vCPUs (AMD EPYC, Intel Xeon).", "a crystal's HSE06 single point in VASP, after one in r²SCAN+rVV10 (6 atoms): 9,553 s on 32 vCPUs (AMD EPYC)."]}